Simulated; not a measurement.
{"formula": "La4CoZn3", "space_group": "P4/mmm", "property": "plasma frequency and Fermi velocity", "method": {"name": "r²SCAN", "program": "The DFT code and BoltzTraP2 26.3.1", "known_error": "In our tests on 28 metals, its plasma frequencies missed the measured ones by 13% in the median and were mostly too high, most of all in the magnets Fe and FeSn, at 1.7 and 2.6 times the measured."}, "notes": ["BoltzTraP2 interpolated the bands from 1708 irreducible k-points. The sums over the Fermi surface are at 300 K, without spin–orbit coupling. The plasma frequency is Drude's, unscreened. All electrons are taken to have one mean free path λ, which isn't calculated. Correlations that make electrons heavier are left out.", "These are the figures of the magnetic order that is given, and can change much with that order.", "The remaining notes are on the crystal's structure and ground state.", "r²SCAN puts the magnetic metals Cr, Fe and Co too low in energy beside many of their compounds, so one that has been made can seem unstable, most of all where that element is among its competing phases.", "r²SCAN can give a metal moments that are too large, or that the real one lacks, and can choose the wrong order."], "values": {"plasma_frequency_eV": 3.52, "rms_fermi_velocity_1e5_m_per_s": 3.93, "resistivity_times_mean_free_path_1e-16_ohm_m2": 17.2, "lowest_plasma_frequency_eV": 2.58, "highest_plasma_frequency_eV": 3.9, "resistivity_times_mean_free_path_along_best_axis_1e-16_ohm_m2": 14.1, "resistivity_times_mean_free_path_along_worst_axis_1e-16_ohm_m2": 30.2, "spin_polarisation_of_current_percent": 10}, "structure": {"cell": {"a": 3.695, "c": 15.022}, "sites": [["La", "2g", 0, 0, 0.115], ["La", "2g", 0, 0, 0.3732], ["Co", "1c", 0.5, 0.5, 0], ["Zn", "1d", 0.5, 0.5, 0.5], ["Zn", "2h", 0.5, 0.5, 0.2455]], "relaxed_in": "r²SCAN", "starting_structure": "a calculated one from the Alexandria database"}, "ground_state": {"method": "r²SCAN", "program": "dft", "energy_above_hull_meV_per_atom": 34, "magnetic_order": "ferromagnetic"}, "notes_on_the_results": {"notes": ["The plasma frequency is 3.90 eV in the ab plane and 2.58 along c, with a root mean square of 3.52.", "The resistivity times λ is 14.1 × 10⁻¹⁶ Ω m² in the ab plane and 30.2 along c, with a harmonic mean of 17.2.", "The mean plasma frequency is 2.61 eV for the majority spin and 2.35 eV for the minority spin, which add in squares. In these sums the two spins have 0.40 and 0.39 states per eV and atom, with root-mean-square velocities of 4.11 and 3.73 × 10⁵ m/s. With one relaxation time, the current's spin polarisation is 10%, in favour of the majority spin."]}, "run_times": {"this_property": ["r²SCAN single point with band energies, 10 runs (8 atoms, 484 k-points, spin-polarised): from 18 s (bands at 110 k-points) to 54 s (bands at 637 k-points) on 16 vCPUs (AMD EPYC), summing to 6.3 min.", "BoltzTraP2, band interpolation and Boltzmann transport, 5 runs (8 atoms): from 5 s (15 bands, 56 irreducible k-points) to 40 s (17 bands, 1,708 irreducible k-points) on 4 vCPUs (AMD EPYC), summing to 76 s.", "Together these used 1.8 vCPU-hours."]}}